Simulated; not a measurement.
{"formula": "SrAu2(SO4)4", "space_group": "Fddd", "property": "effective masses", "method": {"name": "r²SCAN without spin–orbit coupling or phonons, as the bare bands' conductivity masses, averaged over each edge's carriers at 300 K", "program": "The DFT code and BoltzTraP2 26.3.1"}, "notes": ["A carrier's mass is the harmonic mean over directions.", "The distance to the next band is the least at one k-point, among the states within 0.1 eV of the edge.", "Spin–orbit coupling on its heavy atoms can change the masses markedly.", "Values are capped at 50 mₑ. A heavier mass is only rough, and the interpolation's noise can make it far too light.", "Coordinates of k are in the reciprocal axes of the conventional cell.", "The remaining notes are on the crystal's structure and ground state.", "In our tests on compounds of Rh, Ir, Pd, Pt or Au with oxygen or a halogen, the gap in r²SCAN was typically 30 to 50% narrower than HSE06's, which may itself be too wide."], "caution": "Some of these results are doubtful; see the notes after them.", "values": {"electron_mass_mₑ": 9.5, "electron_masses_by_direction_mₑ": {"along a": 5.0, "along b": 8.9, "along c": "over 50"}, "electron_density_of_states_mass_mₑ": 12, "effective_density_of_conduction_states_at_300_K_per_cm3": 9.8e+20, "conduction_bottom_at": "near k = (0.57, 0, 0)", "distance_to_the_next_conduction_band_eV": 0.0, "hole_mass_mₑ": 5.9, "hole_masses_by_direction_mₑ": {"along b": 3.2, "along a": 5.8, "along c": 33}, "hole_density_of_states_mass_mₑ": 5.7, "effective_density_of_valence_states_at_300_K_per_cm3": 3.4e+20, "valence_top_at": "Γ", "distance_to_the_next_valence_band_eV": 0.0}, "structure": {"origin_choice": 2, "cell": {"a": 9.839, "b": 15.754, "c": 19.2}, "sites": [["Sr", "8a", 0.125, 0.125, 0.125], ["Au", "16d", 0.5, 0.5, 0.5], ["S", "32h", 0.0483, 0.3054, 0.9897], ["O", "32h", 0.0268, 0.3674, 0.7127], ["O", "32h", 0.0734, 0.0134, 0.2127], ["O", "32h", 0.0831, 0.0383, 0.6992], ["O", "32h", 0.1011, 0.3224, 0.3127]], "relaxed_in": "r²SCAN", "starting_structure": "a calculated one from the Materials Cloud three-dimensional crystals database, as copied in the data set Massive Atomic Diversity"}, "ground_state": {"method": "r²SCAN", "program": "dft", "energy_above_hull_meV_per_atom": 0, "magnetic_order": "none"}, "notes_on_the_results": {"notes": ["Electrons, whose edge lies at a point near k = (0.57, 0, 0): 5.03 mₑ along a, 8.89 along b and 170 along c, with a harmonic mean of 9.46. Their density-of-states mass, with all bands and valleys, is 11.5 mₑ. At the edge's own wavevector, the next band lies 0.03 eV higher. Among the states within 0.1 eV of the edge, that vertical distance falls to zero."], "on_the_method": {"known_error": "We have no test on bands as narrow as its electrons' and holes', whose masses depend strongly on the functional, and whose real carriers often hop as small polarons."}}, "run_times": {"this_property": ["r²SCAN single point with band energies, 4 runs (46 atoms, 16 k-points): from 21 s (bands at 24 k-points) to 3.3 min (bands at 162 k-points) on 16 vCPUs, summing to 8.0 min.", "BoltzTraP2, band interpolation and Boltzmann transport (46 atoms, 9 bands, 146 irreducible k-points): 3 s on 4 vCPUs (Intel Xeon).", "Together these used 2.1 vCPU-hours."]}}